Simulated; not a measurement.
{"material": "amorphous Ta₂O₅", "defect": "interstitial N", "method": "These results are calculated by density functional theory, in the hybrid HSE06 unless a key names another functional. The film is modelled by 6 periodic cells, with no surface, which were chosen from 8 for a low energy and a wide gap. First the learned potential PET-MAD-S 1.6 quenched them from the melt at about 70 K/ps, with springs to keep hot anions from pairing. r²SCAN then aged each by keeping whichever of over 100 local disturbances lowered it, and r²SCAN+rVV10 relaxed it to zero stress. Plain r²SCAN then relaxed its atoms once more. Each site is a random hollow of a cell. The film only relaxes about the defect, and isn't melted or annealed with it, so an impurity that was there during growth may be bonded otherwise. The search can move the defect by a bond or more, and to another place at each charge. Our plane-wave PAW DFT code relaxed each charge at fixed volume and spin, first in r²SCAN (500 eV) from distorted starts and from the neighbouring charges' structures, and then in HSE06 (450 eV) from the best of those, at Γ. Spin–orbit coupling and zero-point motion are left out. Charged cells have Kumagai and Oba's correction, and vertical levels that of Gake et al., both in our own code, with the film's dielectric constants from perturbation theory in r²SCAN, at Γ in one to three of its cells.", "known_error": "In our tests, mostly on vacancies, H and main-group guests in oxides and nitrides, a site's thermodynamic level in HSE06 moved by 0.05 eV in VASP at the same structures (root mean square), by 0.2 in a cell four times as large, and by 0.2 with 60% more starts, which moved a mean of six sites by 0.1. Most hardly moved, and a few by 1 eV or more. Those starts moved HSE06's vertical levels by 0.4 eV, and formation energies in both HSE06 and r²SCAN by 0.2, apart from two sites in Si₃N₄. Where we compared them, HSE06's gaps of such cells lay from about 1.5 eV under measured ones (SiO₂ and AlN) to about 1 over (Nb₂O₅), so whether a level near an edge is in a real film's gap isn't settled.", "check_against_measurements": "In HSE06, eleven vertical levels in amorphous oxides were 0.9 eV from measured absorption, photoemission and detrapping energies (root mean square), which misses our bar of 0.6, though an absorption also has the attraction that these leave out. The error in a change was 1.2 eV, against 2.1 for predicting none. HSE06's thermodynamic levels in two silicate glasses failed against redox potentials in melts: under 80% of pairs were in order, and changes were worse than predicting none. A melt compensates each charge and these cells don't, and the errors follow the defect's charge, by about 1 eV for each unit.", "definitions": "A level is the Fermi level at which two relaxed charges are equal in energy, whatever barrier lies between them. A vertical level keeps the atoms of its first charge, and has no attraction between electron and hole. Each method's edges are its own highest filled and lowest empty levels of the same cell with nothing added. They can be tail states, and they and the film's own traps can lie on the miscoordinated atoms that a fast quench leaves. U is the level at which a charge gains an electron less that at which it loses one. It is given only at sites where every carrier is on or beside the defect, so its mean needn't be the difference of the mean levels. A carrier counts as spread if under about half of it lies in a sphere of 15 atoms' volume. So small a cell can't hold a shallow, hydrogen-like state. A state with no unpaired electron is spin-restricted. Each method has its own state of each charge, which is the lowest that it found, except that one with a spread carrier has to be 0.7 eV lower to count, and one with a carrier trapped elsewhere 0.5 eV. Charges that weren't tried can be lower, as the film itself can trap further carriers. A bond is any contact within 0.45 Å of the covalent radii's sum that no third atom bridges at over 80°. Formation energies have the Fermi level at the method's own valence edge, and exchange atoms with N₂ molecules. They leave out what the glass itself gained, where undoing the defect shows a gain. An atom's spin or share is that in its Voronoi cell.", "charges_tried": ["+1", "0", "−1", "−2", "−3"], "site": "6 of 6", "place_angstrom": [5.0, 5.61, 1.26], "the_host_cells_atoms_by_number_of_bonds_in_r2scan": {"O": {"2": 54, "3": 21}, "Ta": {"4": 1, "5": 9, "6": 18, "7": 2}}, "structure_before_relaxing_made_from_the_r2scan_host": {"lattice_angstrom": [[11.771, -0.259, -0.158], [-0.258, 11.714, 0.072], [-0.147, 0.063, 10.835]], "positions_angstrom": {"O1": [6.88, 5.65, 2.78], "O2": [3.8, 0.93, 8.19], "O3": [10.75, 1.14, 3.87], "O4": [6.19, 8.53, 7.12], "O5": [8.62, 11.17, 3.33], "O6": [0.07, 5.25, 7.31], "O7": [11.25, 5.93, 4.68], "O8": [5.7, 2.17, 9.89], "O9": [7.59, 6.25, 7.73], "O10": [4.79, 5.9, 7.98], "O11": [0.36, 3.97, 9.86], "O12": [8.88, 4.71, 0.42], "O13": [8.34, 9.63, 6.53], "O14": [4.68, 4.22, 3.54], "O15": [10.03, 8.7, 3.91], "O16": [6.92, 3.32, 1.42], "O17": [3.72, 3.0, 0.75], "O18": [0.02, 7.33, 10.18], "O19": [7.99, 8.76, 2.0], "O20": [2.47, 4.02, 6.28], "O21": [2.38, 10.32, 9.46], "O22": [5.54, 10.63, 3.24], "O23": [1.29, 1.76, 7.26], "O24": [2.24, 11.01, 6.67], "O25": [1.93, 5.25, 3.95], "O26": [4.18, 1.75, 5.39], "O27": [5.2, 10.63, 8.81], "O28": [0.22, 9.36, 5.98], "O29": [8.71, 3.28, 3.51], "O30": [5.91, 9.42, 0.52], "O31": [2.63, 3.12, 8.89], "O32": [11.24, 0.87, 9.79], "O33": [4.19, 6.58, 5.5], "O34": [7.0, 7.18, 4.82], "O35": [10.67, 11.43, 1.7], "O36": [6.95, 1.12, 4.34], "O37": [3.32, 9.97, 1.47], "O38": [2.08, 2.46, 3.25], "O39": [4.24, 0.28, 0.14], "O40": [1.94, 1.11, 10.06], "O41": [7.75, 3.27, 7.35], "O42": [1.88, 0.48, 1.67], "O43": [-0.07, 3.37, 5.35], "O44": [5.27, 11.01, 6.23], "O45": [9.28, 1.61, 5.73], "O46": [8.77, 1.92, 9.84], "O47": [9.37, 9.86, 0.3], "O48": [9.12, 7.62, 10.1], "O49": [10.74, 8.2, 1.55], "O50": [4.25, 6.86, 3.08], "O51": [7.81, 0.35, 7.66], "O52": [9.7, 5.87, 2.59], "O53": [6.9, 6.97, 10.6], "O54": [10.74, 9.3, 8.57], "O55": [1.86, 6.74, 6.01], "O56": [1.03, 7.52, 3.08], "O57": [8.87, 1.57, 1.63], "O58": [0.51, 10.06, 0.28], "O59": [6.21, 4.84, 5.71], "O60": [0.43, 10.75, 3.52], "O61": [9.99, 5.4, 8.98], "O62": [2.64, 8.86, 4.65], "O63": [4.86, 3.24, 7.58], "O64": [4.79, 1.31, 2.74], "O65": [1.16, 0.84, 4.98], "O66": [9.68, 7.58, 6.49], "O67": [11.65, 2.16, 1.5], "O68": [6.76, 0.35, 0.83], "O69": [10.55, 11.29, 6.5], "O70": [6.91, 4.48, 9.39], "O71": [3.49, 8.67, 7.61], "O72": [2.02, 6.32, 8.67], "O73": [3.15, 11.3, 4.21], "O74": [10.78, 2.15, 7.67], "O75": [7.52, 9.66, 9.23], "Ta76": [7.51, 8.73, 10.9], "Ta77": [8.28, 4.61, 2.24], "Ta78": [7.33, 2.0, 0.21], "Ta79": [5.55, 5.86, 4.2], "Ta80": [9.51, 9.79, 2.37], "Ta81": [8.82, 1.89, 7.7], "Ta82": [6.67, 10.31, 7.66], "Ta83": [0.74, 2.27, 9.05], "Ta84": [7.74, 7.66, 6.42], "Ta85": [3.79, 2.84, 2.63], "Ta86": [1.61, 10.39, 4.97], "Ta87": [8.26, 5.8, 9.72], "Ta88": [5.14, 0.19, 4.53], "Ta89": [2.67, 7.04, 4.08], "Ta90": [10.46, 1.18, 0.57], "Ta91": [0.7, 1.01, 3.05], "Ta92": [11.39, 1.3, 5.82], "Ta93": [3.27, 2.45, 6.86], "Ta94": [0.82, 4.99, 5.5], "Ta95": [3.26, 6.86, 7.36], "Ta96": [0.15, 5.69, 9.08], "Ta97": [8.71, 1.35, 3.82], "Ta98": [3.45, 10.6, 8.03], "Ta99": [10.39, 9.36, 6.75], "Ta100": [3.81, 2.0, 9.96], "Ta101": [5.1, 10.8, 1.44], "Ta102": [10.8, 8.6, 10.43], "Ta103": [10.94, 7.14, 3.25], "Ta104": [6.14, 4.61, 7.6], "Ta105": [2.13, 10.98, 0.42], "N106": [5.0, 5.61, 1.26]}}, "gap_in_hse06_ev": 4.88, "gap_in_r2scan_ev": 3.79, "levels": [{"charges": "+1/0", "above_valence_edge_in_hse06_ev": 3.21, "below_conduction_edge_in_hse06_ev": 1.67, "above_valence_edge_in_r2scan_ev": 2.32}, {"charges": "0/−1", "above_valence_edge_in_hse06_ev": 3.59, "below_conduction_edge_in_hse06_ev": 1.29, "above_valence_edge_in_r2scan_ev": 2.75, "notes_on_hse06": ["Here neither charge is the lowest anywhere in the gap."]}, {"charges": "−1/−2", "above_valence_edge_in_hse06_ev": 3.41, "below_conduction_edge_in_hse06_ev": 1.47, "above_valence_edge_in_r2scan_ev": 2.44, "notes_on_hse06": ["Here neither charge is the lowest anywhere in the gap."]}, {"charges": "−2/−3", "above_valence_edge_in_hse06_ev": 2.42, "below_conduction_edge_in_hse06_ev": 2.46, "above_valence_edge_in_r2scan_ev": 1.65}, {"charges": "0/−2", "above_valence_edge_in_hse06_ev": 3.5, "below_conduction_edge_in_hse06_ev": 1.38, "above_valence_edge_in_r2scan_ev": 2.6, "notes_on_hse06": ["Here neither charge is the lowest anywhere in the gap."]}, {"charges": "−1/−3", "above_valence_edge_in_hse06_ev": 2.92, "below_conduction_edge_in_hse06_ev": 1.96, "above_valence_edge_in_r2scan_ev": 2.05}, {"charges": "+1/−3", "above_valence_edge_in_hse06_ev": 3.16, "below_conduction_edge_in_hse06_ev": 1.72, "above_valence_edge_in_r2scan_ev": 2.29}], "vertical_levels": [{"from_charge": "+1", "to_charge": "0", "above_valence_edge_in_hse06_ev": 4.63, "below_conduction_edge_in_hse06_ev": 0.25}, {"from_charge": "0", "to_charge": "+1", "above_valence_edge_in_hse06_ev": 1.1, "below_conduction_edge_in_hse06_ev": 3.78}, {"from_charge": "−1", "to_charge": "0", "above_valence_edge_in_hse06_ev": 1.02, "below_conduction_edge_in_hse06_ev": 3.86}, {"from_charge": "−2", "to_charge": "−1", "above_valence_edge_in_hse06_ev": 0.98, "below_conduction_edge_in_hse06_ev": 3.9}, {"from_charge": "−2", "to_charge": "−3", "above_valence_edge_in_hse06_ev": 3.9, "below_conduction_edge_in_hse06_ev": 0.98}, {"from_charge": "−3", "to_charge": "−2", "above_valence_edge_in_hse06_ev": 1.11, "below_conduction_edge_in_hse06_ev": 3.77}], "u_by_charge_in_hse06_ev": {"0": 0.38, "−1": -0.18, "−2": -0.99}, "states_in_hse06": [{"charge": "+1", "unpaired_electrons": 0, "carriers": "on or beside the defect", "lowest_of_the_charges_tried_at_fermi_levels": "below 3.16 eV", "formation_energy_in_hse06_ev": 0.0, "formation_energy_in_r2scan_ev": 0.71, "correction_included_in_hse06_ev": 0.15, "bonds_of_the_added_N": "O at 1.20, Ta at 2.16 Å", "new_bonds_between_anions": ["O72–N106 at 1.20 Å"], "other_minima": [{"uncorrected_energy_over_this_in_hse06_ev": 0.28, "unpaired_electrons": 2}], "unpaired_electrons_tried_in_either_method": [0, 2], "starts": {"HSE06": 2, "r²SCAN": 27}, "largest_force_ev_per_angstrom": 0.041, "relaxed_positions_of_atoms_that_moved_over_0.15_angstrom": {"O1": [7.14, 5.61, 2.7], "O2": [3.64, 1.13, 8.28], "O3": [10.9, 1.17, 4.03], "O4": [6.03, 8.56, 7.02], "O5": [8.71, 11.06, 3.51], "O6": [0.55, 5.58, 7.75], "O7": [11.62, 6.12, 4.85], "O8": [5.52, 2.29, 9.92], "O9": [7.54, 6.4, 7.65], "O10": [4.75, 5.86, 7.64], "O11": [-0.08, 3.93, 10.08], "O12": [8.77, 4.95, 0.28], "O14": [4.91, 4.13, 3.46], "O15": [10.3, 8.5, 3.95], "O16": [7.12, 3.21, 1.35], "O17": [3.86, 2.93, 1.01], "O18": [-0.09, 7.23, 10.24], "O20": [2.36, 3.74, 6.45], "O22": [5.75, 10.53, 3.18], "O23": [1.11, 1.75, 7.57], "O24": [2.41, 11.64, 6.56], "O25": [2.07, 5.05, 4.23], "O26": [4.11, 1.72, 4.91], "O28": [0.42, 9.42, 6.5], "O29": [8.94, 3.04, 3.21], "O31": [2.35, 3.24, 9.36], "O32": [11.02, 0.75, 9.83], "O33": [4.55, 7.06, 5.14], "O34": [7.18, 7.18, 4.72], "O35": [10.95, 10.96, 2.21], "O37": [3.4, 9.86, 1.39], "O38": [2.16, 2.5, 3.07], "O40": [1.78, 1.11, 10.34], "O41": [7.62, 3.35, 7.11], "O42": [1.97, 0.12, 1.99], "O43": [-0.25, 3.7, 5.78], "O44": [5.54, 11.21, 6.21], "O46": [8.43, 2.23, 9.56], "O47": [9.49, 10.08, 0.45], "O50": [4.22, 6.54, 2.85], "O52": [10.02, 5.56, 2.61], "O53": [6.68, 7.14, 10.41], "O54": [10.61, 9.38, 8.71], "O55": [2.37, 6.68, 6.09], "O56": [1.14, 6.91, 2.69], "O57": [8.96, 1.19, 1.25], "O59": [6.13, 4.92, 5.54], "O60": [0.73, 11.06, 4.31], "O61": [9.64, 5.37, 8.72], "O62": [2.14, 8.57, 4.31], "O63": [4.71, 3.04, 7.15], "O64": [4.86, 0.98, 2.58], "O65": [1.34, 1.63, 5.2], "O66": [9.67, 7.76, 6.5], "O67": [11.67, 1.59, 1.54], "O68": [6.72, 0.23, 0.58], "O70": [6.64, 4.6, 9.2], "O71": [3.25, 9.31, 6.9], "O72": [2.83, 7.25, 8.79], "O73": [3.47, 10.79, 4.43], "O74": [10.62, 2.22, 7.79], "Ta77": [8.46, 4.51, 2.09], "Ta78": [7.26, 1.92, 0.06], "Ta79": [5.71, 5.89, 3.98], "Ta80": [9.57, 9.61, 2.61], "Ta81": [8.7, 2.0, 7.67], "Ta83": [0.58, 2.27, 9.32], "Ta85": [3.98, 2.64, 2.88], "Ta86": [1.89, 10.1, 5.33], "Ta87": [7.88, 5.91, 9.57], "Ta88": [5.3, 0.05, 4.41], "Ta89": [2.71, 6.79, 3.95], "Ta90": [10.52, 0.37, 0.71], "Ta91": [0.85, 1.05, 3.25], "Ta92": [11.38, 1.5, 5.97], "Ta93": [3.01, 2.01, 6.52], "Ta94": [1.02, 5.06, 5.88], "Ta95": [3.95, 7.42, 6.98], "Ta96": [-0.38, 5.61, 9.3], "Ta97": [8.82, 1.26, 3.88], "Ta98": [3.38, 10.88, 8.11], "Ta99": [10.45, 9.49, 6.9], "Ta100": [3.63, 2.11, 10.17], "Ta103": [11.19, 6.88, 3.19], "Ta104": [5.92, 4.37, 7.34], "N106": [3.99, 7.74, -1.74]}}, {"charge": "0", "unpaired_electrons": 1, "carriers": "on or beside the defect", "formation_energy_in_hse06_ev": 3.22, "formation_energy_in_r2scan_ev": 3.02, "bonds_of_the_added_N": "O at 1.31, Ta at 2.04, Ta at 2.33 Å", "new_bonds_between_anions": ["O72–N106 at 1.31 Å"], "atoms_with_most_spin": [{"atom": "N106", "spin": 0.59}, {"atom": "O72", "spin": 0.32, "from_the_added_atom_angstrom": 1.3, "bonds": "N at 1.31, Ta at 2.03 Å"}], "unpaired_electrons_tried_in_either_method": [1, 3], "starts": {"HSE06": 1, "r²SCAN": 34}, "largest_force_ev_per_angstrom": 0.045, "relaxed_positions_of_atoms_that_moved_over_0.15_angstrom": {"O1": [7.13, 5.61, 2.72], "O2": [3.63, 1.05, 8.29], "O3": [10.91, 1.19, 4.03], "O4": [6.05, 8.54, 7.04], "O5": [8.72, 11.04, 3.54], "O6": [0.58, 5.57, 7.77], "O7": [11.64, 6.08, 4.86], "O8": [5.54, 2.28, 9.92], "O9": [7.56, 6.4, 7.67], "O10": [4.78, 5.88, 7.73], "O11": [-0.06, 3.93, 10.09], "O12": [8.8, 4.95, 0.3], "O14": [4.93, 4.12, 3.45], "O15": [10.31, 8.5, 3.96], "O16": [7.13, 3.22, 1.35], "O17": [3.86, 2.94, 0.94], "O18": [-0.08, 7.22, 10.27], "O20": [2.37, 3.69, 6.45], "O21": [2.06, 10.51, 9.36], "O22": [5.72, 10.52, 3.13], "O23": [1.1, 1.7, 7.58], "O24": [2.42, 11.58, 6.58], "O25": [2.09, 5.03, 4.24], "O26": [4.15, 1.69, 4.98], "O27": [5.12, 10.79, 8.66], "O28": [0.42, 9.43, 6.45], "O29": [8.93, 3.06, 3.23], "O31": [2.35, 3.22, 9.3], "O32": [11.02, 0.75, 9.84], "O33": [4.53, 7.04, 5.14], "O34": [7.18, 7.15, 4.75], "O35": [10.94, 10.96, 2.21], "O36": [7.03, 1.16, 4.19], "O37": [3.38, 9.85, 1.33], "O38": [2.18, 2.48, 3.07], "O40": [1.77, 1.16, 10.39], "O41": [7.61, 3.34, 7.14], "O42": [1.96, 0.12, 1.98], "O43": [-0.23, 3.69, 5.8], "O44": [5.63, 11.12, 6.09], "O46": [8.45, 2.18, 9.57], "O47": [9.48, 10.06, 0.45], "O50": [4.22, 6.52, 2.86], "O52": [10.01, 5.55, 2.64], "O53": [6.69, 7.13, 10.44], "O54": [10.64, 9.36, 8.72], "O55": [2.38, 6.67, 6.1], "O56": [1.13, 6.84, 2.69], "O57": [8.95, 1.18, 1.32], "O59": [6.09, 4.89, 5.58], "O60": [0.68, 11.07, 4.3], "O61": [9.66, 5.36, 8.73], "O62": [2.08, 8.56, 4.22], "O63": [4.69, 3.04, 7.25], "O64": [4.87, 1.01, 2.55], "O65": [1.35, 1.6, 5.21], "O66": [9.69, 7.74, 6.5], "O67": [11.66, 1.59, 1.55], "O68": [6.73, 0.21, 0.57], "O70": [6.66, 4.58, 9.23], "O71": [3.27, 9.32, 6.61], "O72": [2.77, 7.64, 8.68], "O73": [3.42, 10.86, 4.33], "O74": [10.62, 2.22, 7.8], "Ta77": [8.45, 4.51, 2.11], "Ta78": [7.27, 1.91, 0.07], "Ta79": [5.7, 5.88, 4.01], "Ta80": [9.57, 9.59, 2.62], "Ta81": [8.7, 1.99, 7.66], "Ta83": [0.58, 2.26, 9.32], "Ta85": [3.99, 2.66, 2.79], "Ta86": [1.9, 10.1, 5.26], "Ta87": [7.9, 5.91, 9.59], "Ta88": [5.29, 0.06, 4.38], "Ta89": [2.73, 6.78, 3.99], "Ta90": [10.5, 0.37, 0.73], "Ta91": [0.86, 1.05, 3.26], "Ta92": [11.39, 1.5, 5.97], "Ta93": [3.03, 1.94, 6.56], "Ta94": [1.08, 5.03, 5.91], "Ta95": [3.97, 7.44, 7.06], "Ta96": [-0.35, 5.61, 9.31], "Ta97": [8.82, 1.25, 3.86], "Ta99": [10.47, 9.49, 6.89], "Ta100": [3.63, 2.07, 10.08], "Ta103": [11.21, 6.85, 3.22], "Ta104": [5.91, 4.37, 7.38], "N106": [3.91, 8.41, -2.03]}}, {"charge": "−1", "unpaired_electrons": 0, "carriers": "on or beside the defect", "formation_energy_in_hse06_ev": 6.81, "formation_energy_in_r2scan_ev": 5.78, "correction_included_in_hse06_ev": -0.04, "bonds_of_the_added_N": "O at 1.47, Ta at 1.98, Ta at 2.00 Å", "new_bonds_between_anions": ["O50–N106 at 1.47 Å"], "other_minima": [{"uncorrected_energy_over_this_in_hse06_ev": 0.17, "unpaired_electrons": 0}], "unpaired_electrons_tried_in_either_method": [0, 2], "starts": {"HSE06": 2, "r²SCAN": 30}, "largest_force_ev_per_angstrom": 0.019, "relaxed_positions_of_atoms_that_moved_over_0.15_angstrom": {"O1": [7.12, 5.67, 3.1], "O2": [3.81, 0.94, 7.91], "O4": [6.23, 8.44, 7.34], "O5": [8.76, 11.09, 3.36], "O6": [-0.05, 5.47, 7.27], "O7": [11.32, 5.74, 4.52], "O8": [5.32, 2.67, 10.15], "O9": [7.66, 6.26, 8.18], "O11": [0.45, 3.97, 9.74], "O12": [8.75, 4.19, 0.47], "O14": [4.89, 4.32, 4.07], "O15": [10.18, 8.39, 3.85], "O16": [6.74, 3.42, 1.65], "O17": [3.46, 3.42, 1.31], "O19": [8.29, 8.65, 2.18], "O20": [2.39, 4.15, 6.61], "O21": [2.53, 10.61, 9.34], "O22": [5.42, 10.97, 3.02], "O24": [2.1, 10.75, 6.59], "O25": [2.19, 4.98, 4.1], "O26": [3.84, 2.0, 5.26], "O28": [0.06, 9.3, 5.96], "O29": [8.69, 3.25, 3.7], "O30": [6.25, 9.55, 0.61], "O31": [2.77, 3.14, 9.01], "O34": [6.89, 7.69, 4.74], "O35": [10.58, 11.59, 1.59], "O37": [3.56, 10.02, 1.11], "O38": [1.84, 2.45, 3.32], "O39": [4.17, 0.59, 0.35], "O40": [1.9, 1.26, 10.23], "O42": [1.77, 0.26, 1.76], "O43": [0.0, 3.33, 5.51], "O44": [4.87, 11.14, 6.14], "O47": [9.53, 9.75, 0.44], "O48": [9.24, 7.5, 10.28], "O49": [11.05, 8.18, 1.53], "O50": [4.5, 7.74, 3.25], "O52": [9.8, 5.7, 2.29], "O53": [7.12, 6.78, 11.07], "O56": [1.14, 7.07, 2.89], "O57": [8.76, 1.67, 1.68], "O58": [0.63, 10.06, 0.1], "O59": [6.7, 5.61, 6.02], "O60": [-0.07, 10.68, 3.51], "O61": [10.07, 5.29, 9.26], "O62": [2.29, 8.85, 4.39], "O63": [5.06, 3.37, 7.31], "O64": [4.65, 1.71, 2.94], "O65": [1.02, 0.68, 4.93], "O66": [9.51, 7.5, 6.46], "O68": [6.71, 0.71, 0.51], "O70": [6.97, 4.31, 9.52], "O73": [2.97, 11.3, 4.14], "O75": [7.71, 9.53, 9.42], "Ta76": [7.71, 8.59, 11.22], "Ta77": [8.28, 4.47, 2.39], "Ta78": [7.23, 2.54, 0.11], "Ta79": [5.59, 6.21, 4.18], "Ta80": [9.87, 9.81, 2.47], "Ta82": [6.86, 10.15, 7.97], "Ta84": [7.59, 7.5, 6.42], "Ta85": [3.62, 3.18, 3.28], "Ta86": [1.37, 10.34, 4.91], "Ta87": [8.38, 5.73, 9.92], "Ta88": [4.88, 0.32, 4.42], "Ta90": [10.31, 1.36, 0.55], "Ta91": [0.59, 1.07, 2.97], "Ta93": [3.37, 2.58, 7.02], "Ta98": [3.55, 10.74, 7.79], "Ta99": [10.26, 9.29, 6.76], "Ta100": [3.55, 2.44, 10.61], "Ta101": [5.27, 11.02, 1.2], "Ta103": [11.02, 6.9, 3.07], "Ta104": [6.28, 4.75, 7.7], "Ta105": [2.22, 11.03, 0.3], "N106": [4.18, 6.38, 2.79]}}, {"charge": "−2", "unpaired_electrons": 1, "carriers": "on or beside the defect", "formation_energy_in_hse06_ev": 10.22, "formation_energy_in_r2scan_ev": 8.22, "correction_included_in_hse06_ev": -0.01, "bonds_of_the_added_N": "Ta at 1.97, Ta at 2.09 Å", "atoms_with_most_spin": [{"atom": "N106", "spin": 0.84}], "unpaired_electrons_tried_in_either_method": [1], "starts": {"HSE06": 2, "r²SCAN": 32}, "largest_force_ev_per_angstrom": 0.039, "relaxed_positions_of_atoms_that_moved_over_0.15_angstrom": {"O1": [6.82, 5.7, 3.17], "O2": [3.43, 0.65, 7.94], "O3": [10.9, 1.33, 3.86], "O4": [6.13, 8.67, 6.63], "O6": [-0.06, 5.52, 7.56], "O7": [11.4, 6.19, 4.62], "O8": [5.73, 2.4, 9.62], "O9": [7.69, 6.19, 8.13], "O10": [4.78, 5.41, 8.46], "O12": [8.66, 4.31, 0.61], "O13": [8.42, 9.67, 6.39], "O14": [4.75, 4.22, 3.76], "O15": [10.03, 8.64, 3.76], "O16": [6.54, 3.47, 1.59], "O17": [3.83, 2.94, 0.35], "O18": [0.05, 7.47, 10.1], "O19": [7.9, 8.85, 1.86], "O20": [2.31, 3.95, 6.25], "O21": [2.22, 10.25, 9.45], "O22": [5.63, 10.89, 2.86], "O23": [1.05, 1.54, 7.32], "O24": [2.6, 10.14, 6.44], "O25": [1.94, 5.37, 4.2], "O26": [4.08, 1.62, 5.31], "O27": [5.25, 10.64, 8.39], "O29": [8.67, 3.39, 3.68], "O30": [6.13, 9.71, 0.13], "O31": [2.39, 3.01, 8.65], "O33": [4.47, 6.5, 6.12], "O34": [7.19, 6.71, 5.41], "O35": [10.44, 11.37, 1.63], "O36": [6.92, 1.33, 4.06], "O37": [3.51, 10.15, 1.27], "O38": [2.25, 2.8, 2.91], "O39": [4.27, 0.28, -0.27], "O41": [7.58, 2.91, 7.5], "O43": [-0.23, 3.68, 5.67], "O44": [5.77, 11.29, 5.76], "O47": [9.29, 9.81, 0.05], "O48": [9.24, 7.51, 10.19], "O49": [10.75, 8.39, 1.51], "O50": [4.3, 6.86, 3.61], "O51": [8.1, 0.03, 7.92], "O52": [9.53, 5.9, 2.5], "O53": [7.03, 6.88, 10.85], "O54": [10.78, 9.48, 8.52], "O55": [1.94, 6.67, 6.56], "O56": [0.68, 6.69, 2.23], "O57": [8.81, 1.75, 1.69], "O59": [6.02, 4.48, 6.13], "O60": [0.59, 11.17, 3.84], "O61": [10.07, 5.21, 9.46], "O62": [1.94, 8.44, 3.7], "O63": [4.5, 2.8, 7.64], "O64": [4.64, 1.54, 2.62], "O65": [1.41, 1.61, 5.05], "O66": [9.7, 7.65, 6.71], "O68": [6.72, 0.81, 0.57], "O69": [10.64, 11.37, 6.36], "O70": [7.07, 4.25, 9.59], "O71": [3.7, 8.39, 8.22], "O72": [2.13, 6.0, 9.09], "O73": [3.29, 10.97, 4.16], "O75": [7.46, 8.91, 8.74], "Ta76": [7.56, 8.68, 10.62], "Ta77": [8.05, 4.59, 2.45], "Ta78": [7.31, 2.58, 0.11], "Ta79": [5.53, 5.77, 4.73], "Ta81": [8.83, 1.69, 7.86], "Ta82": [6.64, 10.39, 7.12], "Ta83": [0.6, 2.22, 9.11], "Ta84": [7.8, 7.64, 6.88], "Ta85": [3.92, 3.36, 2.29], "Ta86": [1.72, 9.97, 4.71], "Ta87": [8.36, 5.73, 9.9], "Ta88": [5.06, 0.41, 4.13], "Ta89": [2.53, 6.57, 2.99], "Ta91": [0.94, 1.37, 3.11], "Ta92": [11.33, 1.52, 5.79], "Ta93": [2.83, 2.22, 6.59], "Ta94": [0.8, 5.3, 5.79], "Ta95": [3.42, 6.66, 7.73], "Ta96": [0.27, 5.7, 9.33], "Ta98": [3.4, 10.4, 8.07], "Ta100": [3.8, 2.03, 9.58], "Ta101": [5.28, 11.06, 1.06], "Ta102": [10.82, 8.76, 10.34], "Ta103": [10.9, 7.02, 2.98], "Ta104": [5.9, 4.01, 7.93], "N106": [3.33, 5.28, 1.73]}}, {"charge": "−3", "unpaired_electrons": 0, "lowest_of_the_charges_tried_at_fermi_levels": "above 3.16 eV", "formation_energy_in_hse06_ev": 12.64, "formation_energy_in_r2scan_ev": 9.87, "correction_included_in_hse06_ev": 0.15, "bonds_of_the_added_N": "Ta at 1.88, Ta at 1.90 Å", "unpaired_electrons_tried_in_either_method": [0], "starts": {"HSE06": 1, "r²SCAN": 12}, "largest_force_ev_per_angstrom": 0.042, "relaxed_positions_of_atoms_that_moved_over_0.15_angstrom": {"O1": [6.84, 5.71, 3.16], "O2": [3.44, 0.65, 7.92], "O3": [10.9, 1.33, 3.86], "O4": [6.13, 8.68, 6.62], "O6": [-0.05, 5.5, 7.57], "O7": [11.4, 6.19, 4.64], "O8": [5.75, 2.38, 9.61], "O9": [7.69, 6.19, 8.12], "O10": [4.78, 5.41, 8.49], "O11": [0.34, 3.87, 9.98], "O12": [8.69, 4.32, 0.6], "O13": [8.42, 9.68, 6.38], "O14": [4.76, 4.23, 3.77], "O16": [6.59, 3.48, 1.58], "O17": [3.86, 2.93, 0.34], "O18": [0.05, 7.47, 10.11], "O19": [7.9, 8.85, 1.86], "O20": [2.31, 3.94, 6.25], "O21": [2.22, 10.25, 9.43], "O22": [5.63, 10.89, 2.85], "O23": [1.05, 1.53, 7.33], "O24": [2.63, 10.12, 6.42], "O25": [1.94, 5.36, 4.2], "O26": [4.08, 1.63, 5.32], "O27": [5.26, 10.65, 8.37], "O29": [8.7, 3.4, 3.67], "O30": [6.13, 9.71, 0.13], "O31": [2.4, 3.01, 8.65], "O33": [4.46, 6.48, 6.14], "O34": [7.18, 6.72, 5.4], "O35": [10.42, 11.36, 1.62], "O36": [6.93, 1.36, 4.03], "O37": [3.51, 10.15, 1.26], "O38": [2.21, 2.79, 2.94], "O39": [4.28, 0.27, -0.28], "O41": [7.59, 2.91, 7.51], "O43": [-0.23, 3.67, 5.68], "O44": [5.79, 11.32, 5.73], "O47": [9.29, 9.81, 0.03], "O48": [9.25, 7.5, 10.22], "O49": [10.74, 8.41, 1.52], "O50": [4.33, 6.9, 3.62], "O51": [8.1, 0.03, 7.92], "O52": [9.55, 5.92, 2.5], "O53": [7.03, 6.88, 10.83], "O54": [10.78, 9.46, 8.53], "O55": [1.93, 6.67, 6.58], "O56": [0.67, 6.73, 2.26], "O57": [8.82, 1.76, 1.69], "O59": [6.03, 4.5, 6.15], "O60": [0.58, 11.16, 3.83], "O61": [10.08, 5.21, 9.44], "O62": [1.96, 8.45, 3.7], "O63": [4.51, 2.8, 7.64], "O64": [4.61, 1.55, 2.61], "O65": [1.4, 1.58, 5.06], "O66": [9.7, 7.66, 6.71], "O68": [6.73, 0.8, 0.57], "O69": [10.63, 11.37, 6.38], "O70": [7.08, 4.25, 9.59], "O71": [3.72, 8.39, 8.24], "O72": [2.13, 6.0, 9.09], "O73": [3.28, 11.0, 4.14], "O75": [7.47, 8.89, 8.73], "Ta76": [7.55, 8.68, 10.6], "Ta77": [8.07, 4.6, 2.44], "Ta78": [7.32, 2.58, 0.1], "Ta79": [5.5, 5.79, 4.68], "Ta81": [8.83, 1.69, 7.85], "Ta82": [6.64, 10.41, 7.07], "Ta84": [7.79, 7.65, 6.86], "Ta85": [3.8, 3.52, 2.24], "Ta86": [1.74, 9.98, 4.68], "Ta87": [8.37, 5.72, 9.89], "Ta88": [5.04, 0.48, 4.06], "Ta89": [2.56, 6.5, 2.94], "Ta91": [0.95, 1.36, 3.11], "Ta92": [11.33, 1.52, 5.79], "Ta93": [2.83, 2.21, 6.59], "Ta94": [0.82, 5.3, 5.79], "Ta95": [3.44, 6.66, 7.73], "Ta96": [0.29, 5.7, 9.34], "Ta98": [3.41, 10.4, 8.06], "Ta100": [3.82, 2.03, 9.58], "Ta101": [5.29, 11.07, 1.06], "Ta102": [10.82, 8.76, 10.34], "Ta103": [10.91, 7.04, 3.01], "Ta104": [5.91, 4.03, 7.92], "N106": [3.17, 5.22, 1.71]}}]}